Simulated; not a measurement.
{"formula": "AgAuF6", "space_group": "R-3", "property": "effective masses", "method": {"name": "r²SCAN without spin–orbit coupling or phonons, as the bare bands' conductivity masses, averaged over each edge's carriers at 300 K", "program": "The DFT code and BoltzTraP2 26.3.1", "known_error": "We have no test on the edges of a gap that may lie between d levels, whose masses depend strongly on the functional."}, "notes": ["A carrier's mass is the harmonic mean over directions.", "The distance to the next band is the least at one k-point, among the states within 0.1 eV of the edge.", "Coordinates of k are in the reciprocal axes of the conventional cell.", "The remaining notes are on the crystal's structure and ground state.", "r²SCAN puts Cu's and Ag's filled d levels too high, so such a compound's gap is typically 1 to 2 eV too narrow, and can close."], "caution": "Some of these results are doubtful; see the notes after them.", "values": {"electron_mass_mₑ": 1.3, "electron_masses_by_direction_mₑ": {"in the ab plane": 1.4, "along c": 1.1}, "electron_density_of_states_mass_mₑ": 4.3, "effective_density_of_conduction_states_at_300_K_per_cm3": 2.3e+20, "conduction_bottom_at": "near k = (0, 0.4, 0.8)", "distance_to_the_next_conduction_band_eV": 1.03, "hole_mass_mₑ": 0.72, "hole_masses_by_direction_mₑ": {"in the ab plane": 0.65, "along c": 0.94}, "hole_density_of_states_mass_mₑ": 5.4, "effective_density_of_valence_states_at_300_K_per_cm3": 3.1e+20, "valence_top_at": "zone-boundary point k = (0.5, 0, 0.5)", "distance_to_the_next_valence_band_eV": 0.0}, "structure": {"cell": {"a": 5.664, "c": 14.55}, "sites": [["Ag", "3a", 0, 0, 0], ["Au", "3b", 0, 0, 0.5], ["F", "18f", 0.023, 0.4284, 0.2445]], "relaxed_in": "r²SCAN", "starting_structure": "a calculated one from the Alexandria database"}, "ground_state": {"method": "r²SCAN", "program": "dft", "energy_above_hull_meV_per_atom": 0, "magnetic_order": "none"}, "notes_on_the_results": {"notes": ["The gap of these bands, 0.79 eV, is well under HSE06's with spin–orbit coupling, 1.39, so their edges may be other states than the real ones, or have other shapes."]}, "run_times": {"this_property": ["r²SCAN single point with band energies, 2 runs (8 atoms, 196 k-points): 9 s (bands at 1 k-point) and 10 s (bands at 74 k-points) on 4 vCPUs (AMD EPYC).", "r²SCAN single point with band energies, 4 runs (8 atoms, 196 k-points): from 9 s (bands at 283 k-points) to 10 s (bands at 320 k-points) on 16 vCPUs (AMD EPYC), summing to 38 s.", "BoltzTraP2, band interpolation and Boltzmann transport (8 atoms, 4 bands, 581 irreducible k-points): 8 s on 4 vCPUs (AMD EPYC).", "Together these used 12 vCPU-minutes."]}}